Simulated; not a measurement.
{"formula": "TmCd", "space_group": "Pm-3m", "property": "sound speeds, the Debye temperature, and rough estimates of the thermal conductivity", "method": {"name": "Christoffel's equation for sound, starting from the crystal as relaxed in OFR2", "program": "VASP 6.6.1", "run_in": "OFR2", "by_quantity": ["Debye temperature, longitudinal speed of sound, transverse speed of sound: OFR2, from the elastic constants"], "in_general": "The elastic constants, from strained cells in the ground state's own method, give the speeds and the Debye temperature. Cahill's model gives the conductivity of a glass, and Slack's formula a rough one for the crystal, with no scattering calculated and the anharmonicity guessed from Poisson's ratio. In our test on 51 measured crystals, with r²SCAN's elastic constants, Slack's was typically off by a factor of 2.6, either way. The ground state's own program gives the stresses. Our own scripts fit the elastic constants to them, and apply the published formulas.", "caveats": ["Our PAW files hold the 4f electrons of Tm in the core, as those of a trivalent ion, so its 4f moments and levels are left out unless a method treats that shell by name."]}, "structure": {"cell": {"a": 3.638}, "sites": [["Tm", "1a", 0, 0, 0], ["Cd", "1b", 0.5, 0.5, 0.5]], "relaxed_in": "OFR2", "starting_structure": "a measured one from the Crystallography Open Database"}, "values": {"longitudinal_sound_speed_of_a_polycrystal_in_km/s": 3.4, "shear_sound_speed_of_a_polycrystal_in_km/s": 1.82, "Debye_mean_of_the_sound_speeds_in_km/s": 1.99, "highest_sound_speed_in_any_direction_in_km/s": 3.76, "lowest_sound_speed_in_any_direction_in_km/s": 1.29, "acoustic_impedance_of_a_polycrystal_in_MRayl": 33.0, "Debye_temperature_from_the_elastic_constants_in_K": 205, "least_lattice_thermal_conductivity_at_300_K_by_Cahill's_model_in_W/(m_K)": 0.45, "lattice_thermal_conductivity_at_300_K_by_Slack's_formula_in_W/(m_K)": null}, "notes_on_the_results": {"notes": ["Sound, from the elastic constants by VASP's OFR2: in a polycrystal 3.40 km/s lengthwise and 1.82 in shear, from a bulk modulus of 69.0 GPa, a shear modulus of 32.3 GPa and a density of 9.70 g/cm³. Its acoustic impedance is 33.0 MRayl.", "The three waves' speeds in km/s are 3.05, 2.30 and 2.30 along a. Over all directions they range from 1.29 to 3.76.", "Debye temperature: 205 K, from a mean speed of 1.99 km/s, which is over the single crystal's directions and weights the slowest waves most.", "Cahill's model gives 0.45 W/(m K) at 300 K for the conductivity that its lattice would have as a glass, which is roughly the least that it could have.", "In OFR2 it is a metal, whose electrons carry and scatter heat, so Slack's estimate is left out."]}, "run_times": {"this_calculation": ["The learned potential PET-OMat, finite-difference Hessian to precondition DFT's relaxation, 2 runs (2 atoms): 1 s each on 4 vCPUs (AMD EPYC).", "VASP, OFR2 relaxation in a fixed cell for the elastic constants, 2 runs (2 atoms, 22×22×22 k-mesh, 1 step): 3.5 to 5.1 min each on 32 vCPUs (AMD EPYC).", "Together these used 4.6 vCPU-hours."]}}